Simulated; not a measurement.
{"material": "amorphous Sn₇₁Zr₂₉ oxide", "nominal_atomic_percent": {"O": 66.67, "Sn": 23.67, "Zr": 9.67}, "how_its_cells_were_made": "The learned potential PET-MAD-S 1.6 cooled 6 melts of about 102 atoms (starting temperature 3700 to 4300 K) at 81 to 280 K/ps, with its pressure corrected to DFT's, to 45% of their starting temperature, and then to 300 K in a few ps. VASP, in r²SCAN+rVV10 without spin, then relaxed each glass's atoms and volume at 0 K. Springs kept the hot anions from pairing. So fast a quench leaves more disorder than a real glass has, and the composition may really crystallise or unmix.", "cells": 6, "density": {"method": "The volume that VASP's r²SCAN+rVV10 gave after the learned potential's quench.", "known_error": "It was 4% from the measured density (root mean square) in 45 oxide glasses and dense films.", "g_per_cm3": 6.19}, "thermal_conductivity": {"method": "Calculated by the harmonic theory of Allen and Feldman, in r²SCAN+rVV10 without spin, by our plane-wave PAW DFT code. That relaxed each cell's atoms again at its volume, to 0.003 eV/Å, and found its force constants by perturbation theory, at 500 eV and Γ. They were interpolated to 4×4×4 wavevectors, with the long-ranged forces of the Born charges. A mode's diffusivity sums its couplings to the others by the heat flux, and we gave that sum's delta function a Gaussian's standard deviation of 1.1 meV, which is four spacings of the lower half of the modes. The modes have Bose–Einstein statistics, and the structure is frozen at every temperature. Anharmonicity, the long free paths of sound waves, any electrons' heat and a film's interfaces are left out.", "known_error": "It usually reads low, and it failed its check on films. For about 55 bulk oxide glasses at room temperature, it gave a median 0.8 of the measured value, and 0.65 to 1.1 for eight in ten. About a quarter of those were measured as diffusivities, which we multiplied by our own heat capacities. For 19 oxide and nitride films the median was 0.8 too, but that range was 0.5 to 1.6, and it predicted the changes between one laboratory's films no better than assuming none. In–Zn and In–Ga–Zn oxides read 0.45 to 0.75, and no oxide of Hf or Zr could be checked. Other temperatures are nearly unchecked, and the cold values can be much lower still, as Si₃N₄'s was at 100 K.", "numerical_tests": "In tests on three to fourteen oxide cells each, other k-points, a higher cutoff or HSE06 moved the value at 300 K by under 2%. Twice the atoms moved Al₂O₃'s by 2%, and SiO₂'s by −1 ± 8%. VASP's force constants, with our own sum, agreed within 3% in two cells.", "at_300_k_w_per_m_k": 0.882, "its_standard_error_over_the_cells": 0.03, "by_cell_at_300_k_w_per_m_k": {"1": 0.785, "2": 0.928, "3": 0.856, "4": 0.926, "5": 0.845, "6": 0.952}, "thermal_diffusivity_at_300_k_mm2_per_s": 0.361, "by_temperature_w_per_m_k": {"100 K": 0.445, "150 K": 0.613, "200 K": 0.735, "250 K": 0.821, "300 K": 0.882, "400 K": 0.958, "500 K": 1.0, "600 K": 1.02}}, "minimum_thermal_conductivity": {"method": "Cahill and Pohl's formula, for comparison, with the speeds of sound from Voigt's averages of VASP's r²SCAN+rVV10 elastic constants. For those a learned potential proposed how the ions follow a strain.", "known_error": "For about 75 oxides and nitrides, the value at 300 K was a median 1.0 times the measured one, and 0.7 to 1.6 for eight in ten. Such cells' Young's moduli average about a fifth under the measured ones, so the speeds are probably a tenth low.", "longitudinal_and_transverse_speeds_km_per_s": [5.49, 2.85], "at_300_k_w_per_m_k": 1.0, "at_high_temperature_w_per_m_k": 1.1}, "thermodynamics": {"method": "Our harmonic sums over the same r²SCAN+rVV10 modes of our DFT code, at constant volume.", "known_error": "They weren't checked against measurements. They leave out anharmonicity, expansion, the glass transition and the configurational entropy.", "heat_capacity_j_per_g_k": {"100 K": 0.158, "150 K": 0.243, "200 K": 0.309, "250 K": 0.359, "300 K": 0.395, "400 K": 0.441, "500 K": 0.467, "600 K": 0.483}, "vibrational_entropy_at_300_k_j_per_k_and_mole_of_atoms": 19.2, "zero_point_energy_mev_per_atom": 68.9}, "vibrations": {"method": "Our sums over the same harmonic r²SCAN+rVV10 modes and Allen–Feldman diffusivities of our DFT code, with the cells pooled. A participation ratio is 1 where all atoms share a mode's energy equally.", "known_error": "They weren't checked against measurements. In four cells of various glasses, VASP's wavenumbers agreed within about 5 cm⁻¹ (root mean square). So small a cell describes the lowest band poorly, and overstates a localised mode's participation ratio.", "columns": ["per cent of the modes", "their mean diffusivity in mm²/s", "per cent of the conductivity at 300 K", "their mean participation ratio at Γ", "per cent of the infrared intensity at Γ, by the Born charges of every cell"], "by_wavenumber_per_cm": {"0 to 50": [1.2, 1.131, 5.1, 0.2, 0.1], "50 to 100": [6.2, 0.584, 13.1, 0.26, 0.8], "100 to 150": [9.4, 0.476, 16.0, 0.31, 1.6], "150 to 200": [9.4, 0.42, 13.7, 0.36, 3.1], "200 to 250": [9.3, 0.356, 11.1, 0.41, 6.5], "250 to 300": [8.7, 0.295, 8.2, 0.4, 9.4], "300 to 350": [7.2, 0.264, 5.7, 0.38, 11.0], "350 to 400": [6.4, 0.255, 4.7, 0.33, 10.6], "400 to 450": [6.7, 0.271, 4.8, 0.31, 12.5], "450 to 500": [6.4, 0.287, 4.5, 0.3, 11.4], "500 to 550": [6.2, 0.289, 4.0, 0.28, 10.9], "550 to 600": [5.3, 0.295, 3.2, 0.28, 8.2], "600 to 650": [4.9, 0.28, 2.5, 0.26, 5.2], "650 to 700": [4.6, 0.247, 1.9, 0.24, 3.5], "700 to 750": [4.1, 0.199, 1.2, 0.17, 2.4], "750 to 800": [2.9, 0.099, 0.4, 0.1, 1.8], "800 to 850": [0.9, 0.055, 0.1, 0.04, 1.0], "850 to 900": [0.1, 0.029, 0.0, null, 0.0], "900 to 950": [0.1, 0.032, 0.0, 0.01, 0.1]}}, "dielectric_response": {"method": "Perturbation theory in r²SCAN+rVV10 by our DFT code, on a shifted 2×2×2 mesh, with the ions' part from the harmonic modes at Γ. One soft mode can dominate that part in a cell, so these are medians over every cell.", "known_error": "These weren't themselves checked against measurements. In 356 oxide cells both constants were a median 2% above those of a method in VASP, whose static constant erred by about 25% against measured oxides. That one was 1.6 to 1.8 times too high for five of nine films with much La or Zr, and only 0.4 to 0.6 of the four highest measured constants, those of Nb₂O₅, SrTa₂O₆, LaLuO₃ and a bismuth borate.", "electronic_dielectric_constant": 4.32, "static_dielectric_constant": 15.8, "mean_born_charges_e": {"O": -2.21, "Sn": 4.18, "Zr": 5.03}}, "notes_on_the_results": {"remarks": ["1 of the 6 melts showed Bragg peaks at first, and ended amorphous only when cooled again, faster."]}, "run_times": ["r²SCAN+rVV10 relaxation, perturbation theory with a field and Allen–Feldman sums in our DFT code, 6 runs (99 to 102 atoms): 533 to 745 s each on 16 vCPUs (AMD EPYC, Intel Xeon)."]}